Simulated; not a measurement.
{"formula": "Mg3Fe2O7", "space_group": "Cmc2_1", "property": "Bader charges", "method": {"name": "r²SCAN+U (U = 2.5 eV on Fe), with Bader's analysis of the density", "program": "our DFT code", "known_error": "In our tests on over 100 crystals, our DFT code's and VASP's mean charges of an element differed by 0.01 e in the median, and by about 0.3 e at most, in perchlorates, where our DFT code's match a calculation with all the electrons."}, "notes": ["Sites are numbered by element in the order of the structure's list, and are given only where an element's atoms differ by 0.05 e or more.", "A Bader charge is not an oxidation state: in a salt it's usually smaller, and in an alloy it also counts how the atoms share the space.", "Our own script averages the atoms' charges, and gives any maximum of the density on a bond between two like atoms of a non-metal or metalloid to those atoms.", "The remaining notes are on the crystal's structure and ground state.", "In our tests on oxides, the gap in r²SCAN with a U missed measured ones by 0.5 eV on average, and was about as often too wide as too narrow.", "r²SCAN+U can choose the wrong magnetic order, or give one to a crystal that really has none."], "values": {"mean_charges_e": {"Mg": 1.76, "Fe": 1.95, "O": -1.31}, "charges_of_unlike_sites_e": {"O1": -1.28, "O2": -1.3, "O3": -1.29, "O4": -1.36}, "mean_basin_volumes_Å3": {"Mg": 4.7, "Fe": 6.8, "O": 12.7}}, "structure": {"cell": {"a": 17.212, "b": 5.037, "c": 5.397}, "sites": [["Mg", "4a", 0, 0.2392, 0], ["Mg", "8b", 0.1912, 0.2436, 0.1574], ["Fe", "8b", 0.1047, 0.248, 0.579], ["O", "4a", 0, 0.378, 0.6278], ["O", "8b", 0.0783, 0.0613, 0.2384], ["O", "8b", 0.1324, 0.4535, 0.8868], ["O", "8b", 0.2056, 0.129, 0.528]], "relaxed_in": "r²SCAN+U (U = 2.5 eV on Fe)", "starting_structure": "a calculated one from the Alexandria database"}, "ground_state": {"method": "r²SCAN+U", "program": "our DFT code", "energy_above_hull_meV_per_atom": 103, "magnetic_order": "antiferromagnetic"}, "run_times": {"this_property": ["Our DFT code, r²SCAN+U single point with Bader charges (48 atoms, 96 k-points, spin-polarised): 3.5 min on 16 vCPUs (AMD EPYC)."]}}